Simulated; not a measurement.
{"formula": "Ni8IrPt2", "space_group": "P-1", "property": "electric field gradients and quadrupole couplings", "method": {"name": "r²SCAN", "program": "our DFT code", "known_error": "These runs use our DFT code's usual PAW data, as the ground state did."}, "notes": ["The gradients are for atoms at rest. Vzz is the tensor's principal value of largest size. A coupling is the size of eQVzz/h, for the isotope's tabulated quadrupole moment Q (Stone, IAEA, INDC(NDS)-0833, 2021). A site's number counts its element's sites in the structure's order.", "Spin–orbit coupling is left out, which can move the gradients at and beside Ir and Pt. In our tests it moved some heavy elements' by next to nothing, and Bi's in Bi₂Se₃ by over half.", "We haven't compared a gradient at Pt with measurement, so the known error doesn't cover it.", "The gradients are those of the magnetic state, whose order, uneven filling of the orbitals or slight distortion can give a site a gradient or an asymmetry that the structure's symmetry forbids. Where it makes a site's atoms differ, the largest is given. An NQR line leaves out the hyperfine field of that order, which would split it.", "The remaining notes are on the crystal's structure and ground state.", "The magnetic orders were compared without spin–orbit coupling, which is strong on Ir, and can change which is lowest.", "r²SCAN can give a metal moments that are too large, or that the real one lacks, and can choose the wrong order."], "caution": "Some of these results are doubtful; see the notes after them.", "structure": {"cell": {"a": 4.433, "b": 4.427, "c": 6.811, "alpha": 96.48, "beta": 90.81, "gamma": 99.17}, "sites": [["Ni", "2i", 0.0898, 0.5417, 0.1812], ["Ni", "2i", 0.181, 0.098, 0.3634], ["Ni", "2i", 0.2632, 0.633, 0.5442], ["Ni", "2i", 0.4557, 0.7273, 0.907], ["Ir", "1a", 0, 0, 0], ["Pt", "2i", 0.3688, 0.1861, 0.7213]], "relaxed_in": "r²SCAN", "starting_structure": "a calculated one from the Alexandria database"}, "values": {"sites": {"Ni1": {"Vzz_1e21_V_per_m2": 1.06, "asymmetry": 0.55, "isotope": "61Ni", "quadrupole_coupling_size_MHz": 4.15, "highest_NQR_line_MHz": 2.18}, "Ni2": {"Vzz_1e21_V_per_m2": -0.95, "asymmetry": 0.82, "isotope": "61Ni", "quadrupole_coupling_size_MHz": 3.71, "highest_NQR_line_MHz": 2.05}, "Ni3": {"Vzz_1e21_V_per_m2": -1.31, "asymmetry": 0.57, "isotope": "61Ni", "quadrupole_coupling_size_MHz": 5.13, "highest_NQR_line_MHz": 2.7}, "Ni4": {"Vzz_1e21_V_per_m2": -1.09, "asymmetry": 0.3, "isotope": "61Ni", "quadrupole_coupling_size_MHz": 4.27, "highest_NQR_line_MHz": 2.16}, "Ir": {"Vzz_1e21_V_per_m2": -5.62, "asymmetry": 0.99, "isotope": "191Ir", "quadrupole_coupling_size_MHz": 111, "highest_NQR_line_MHz": 63.9}, "Pt": {"Vzz_1e21_V_per_m2": -4.72, "asymmetry": 0.56}}}, "ground_state": {"method": "r²SCAN", "program": "our DFT code", "energy_above_hull_meV_per_atom": 22, "magnetic_order": "ferromagnetic"}, "notes_on_the_results": {"notes": ["By Löwdin's projections in our DFT code, Ir's d orbitals hold 8.08 electrons, and dxy + dx²−y² − (dxz + dyz)/2 − dz² is +0.06, with z along the axis of Vzz. These counts move charge from anions to cations, so they compare only between sites with like neighbours, and to about 0.03 electron. A positive imbalance makes Vzz more positive, but uneven p orbitals, which aren't counted, often outweigh it.", "The gradient at Pt is what is left of large parts that cancel.", "The gradient at Ir is less sure than the known error says.", "The gradient at Ni1, Ni2, Ni3 and Ni4 is less sure than the known error says. In our repeats of gradients over 0.3 × 10²¹ V/m² that passed our other checks, our DFT code's and VASP's sizes differed by over a quarter at 17 of 48 sites of Ni, against 4% of the sites of most other elements.", "At Ni1, Ni2, Ni3, Ni4 and Pt, a coarser mesh of k-points may change the gradient by up to a quarter, or by 0.04 × 10²¹ V/m² where it is small.", "Where the asymmetry is near 1, Vzz's sign and axis say little."]}, "run_times": {"this_property": ["Our DFT code, r²SCAN single point with electric field gradients (11 atoms, 1,440 k-points, spin-polarised): 2.6 min on 16 vCPUs (Intel Xeon).", "Our DFT code, r²SCAN single point with electric field gradients on a coarser k-mesh as a check (11 atoms, 704 k-points, spin-polarised): 3.2 min on 16 vCPUs (Intel Xeon).", "Our DFT code, r²SCAN single point (11 atoms, 704 k-points, spin-polarised): 3.3 min on 16 vCPUs (AMD EPYC).", "Together these used 2.5 vCPU-hours."]}}